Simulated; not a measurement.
{"formula": "Y6RhCu5", "space_group": "Cmmm", "property": "Bader charges", "method": {"name": "r²SCAN, with Bader's analysis of the density", "program": "our DFT code", "known_error": "In our tests on over 100 crystals, our DFT code's and VASP's mean charges of an element differed by 0.01 e in the median, and by about 0.3 e at most, in perchlorates, where our DFT code's match a calculation with all the electrons."}, "notes": ["Sites are numbered by element in the order of the structure's list, and are given only where an element's atoms differ by 0.05 e or more.", "A Bader charge is not an oxidation state: in a salt it's usually smaller, and in an alloy it also counts how the atoms share the space.", "Our own script averages the atoms' charges, and gives any maximum of the density on a bond between two like atoms of a non-metal or metalloid to those atoms.", "Electrons between the atoms, as in an electride, count as an atom's unless the density has a maximum there."], "structure": {"cell": {"a": 4.883, "b": 14.669, "c": 6.914}, "sites": [["Y", "4k", 0, 0, 0.2464], ["Y", "8n", 0, 0.3348, 0.2488], ["Rh", "2b", 0.5, 0, 0], ["Cu", "2c", 0.5, 0, 0.5], ["Cu", "4i", 0, 0.1688, 0], ["Cu", "4j", 0, 0.1643, 0.5]], "relaxed_in": "r²SCAN", "starting_structure": "a calculated one from the Alexandria database"}, "values": {"mean_charges_e": {"Y": 1.53, "Rh": -2.07, "Cu": -1.42}, "charges_of_unlike_sites_e": {"Cu1": -1.36, "Cu2": -1.38, "Cu3": -1.49}, "mean_basin_volumes_Å3": {"Y": 16.3, "Rh": 29.0, "Cu": 24.1}}, "ground_state": {"method": "r²SCAN", "program": "our DFT code", "energy_above_hull_meV_per_atom": 23, "magnetic_order": "none"}, "run_times": {"this_property": ["Our DFT code, r²SCAN single point with Bader charges (12 atoms, 360 k-points): 18 s on 16 vCPUs (AMD EPYC)."]}}